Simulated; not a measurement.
{"formula": "CsCrOsO6", "space_group": "P312", "property": "magnetic ground state among collinear orders", "method": {"name": "r²SCAN", "program": "dft", "known_error": "On insulators without a U in our tests, it told rightly whether a magnet has a net moment or is an antiferromagnet in 124 of 135, missed measured ordered moments by 0.4 μB on average, and gave an order to 9 of 22 that really have none. Its competing phases and elements may have used any of our builds. Put on one zero, their energies agreed within 0.13 meV per atom in nine of ten, but about one magnetic run in fifty ended in another state."}, "notes": ["The moments are spins alone, and a site's is that within a sphere whose radius is about 0.4 of its atom's shortest bond.", "The values with spin–orbit coupling rest on a further run, with no atom moved and the spins started along c. All the others leave it out."], "caution": "Some of these results are doubtful; see the notes after them.", "values": {"magnetic_order": "antiferromagnetic", "kind_of_order_is_decided_in_this_method": false, "net_moment_μB_per_formula_unit": 0.0, "site_moments_μB": {"Cr": [1.98, -1.98], "Os": [0.06, -0.06], "O": [0.13, -0.13, 0.09, -0.09, 0.05, -0.05]}, "with_spin_orbit": {"sizes_of_spin_moments_μB": {"Cr": 1.97}}, "without_it_on_the_same_k_points": {"sizes_of_spin_moments_μB": {"Cr": 1.98}}, "list_of_orders": [{"order": "the ground state's order (spins opposed in 2/3 of the Cr–Cr pairs at 5.12 Å and half at 6.63 Å)", "energy_meV_per_magnetic_atom": -59}, {"order": "spins opposed in 2/3 of the Cr–Cr pairs at 5.12 Å and all at 6.63 Å", "energy_meV_per_magnetic_atom": -55}, {"order": "spins opposed in 2/3 of the Cr–Cr pairs at 5.12 Å and none at 6.63 Å", "energy_meV_per_magnetic_atom": -55}, {"order": "parallel spins (0.4 μB on Os)", "energy_meV_per_magnetic_atom": 0}]}, "structure": {"cell": {"a": 5.125, "c": 6.635}, "sites": [["Cs", "1a", 0, 0, 0], ["Cr", "1d", "1/3", "2/3", 0.5], ["Os", "1f", "2/3", "1/3", 0.5], ["O", "6l", 0.3974, 0.0084, 0.6577]], "relaxed_in": "r²SCAN", "starting_structure": "a calculated one from the Alexandria database"}, "ground_state": {"method": "r²SCAN", "program": "dft", "energy_above_hull_meV_per_atom": 108}, "notes_on_the_results": {"notes": ["By their coarse meshes of k-points, the list's energies can be several meV off.", "The magnetic order is undecided, since the states that were compared may fill their orbitals differently. The values are for the one that ends lowest. Spins are opposed in 2/3 of the Cr–Cr pairs at 5.12 Å and in half at 6.64 Å.", "This is the lowest state found from 15 collinear starts. The list's distances and energies, per Cr, are from rougher runs with fewer k-points, on the structure relaxed from parallel spins. With the two compared states relaxed and with the full k-points, this state lies 62 meV per Cr below parallel spins. The list leaves out further states, from +0.2 up.", "This order drops a symmetry axis through the Cr and Os ions, whose partly filled d level can then take a filling of its orbitals that parallel spins may have missed. So its difference from parallel spins may not be a coupling of the spins, and the order is in doubt.", "In its magnetic order, a distortion shifts atoms by up to 0.02 Å, which is averaged out in the structure that is given. Before that averaging, Cr has 6 O at 1.90 to 1.94 Å.", "The ground state's band edges weren't searched for again with spin–orbit coupling, so its gap with that may be too wide.", "Without a U, the gap in r²SCAN of a compound with moments on an open d shell can be several times too narrow."]}}